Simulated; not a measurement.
{"formula": "Cs2MnSiSe4", "space_group": "Fddd", "property": "magnetic ordering temperature, exchange couplings and magnons", "method": {"name": "r²SCAN+rVV10 fit to collinear orders' energies, with a classical Monte Carlo", "program": "The DFT code and UppASD 6.0.2", "known_error": "On insulators in our tests, it came within a quarter of the measured ordering temperature for 8 of 17, and was mostly too high."}, "notes": ["These values belong to the calculated collinear order, which may well not be the real one, and another order would have others.", "The couplings are from the energies of collinear orders, with the relaxed crystal held. 11 runs were made, in cells of up to 32 atoms. The k-meshes have 10 to 20 points.", "The model leaves out anisotropy, which can hold a collinear order against a small gain.", "The Curie–Weiss temperature is much rougher than an ordering temperature, and can have the wrong sign where couplings compete.", "A coupling's neighbours are the number of such pairs that an atom of its first site has, on average.", "With the same couplings, quantum spins S would have mean-field and Curie–Weiss temperatures (S + 1)/S times as large as these classical ones.", "For Cr, Mn, Fe and Ni, r²SCAN's couplings are about 1.2 to 2.2 times too strong (judging by Alaei et al., arXiv:2504.15764). Classical spins order too low, which partly hides that in the temperature.", "The remaining notes are on the crystal's structure and ground state.", "Without a U, the gap in r²SCAN+rVV10 of a compound with moments on an open d shell can be several times too narrow.", "r²SCAN+rVV10 can choose the wrong magnetic order, or give one to a crystal that really has none."], "caution": "Some of these results are doubtful; see the notes after them.", "structure": {"origin_choice": 2, "cell": {"a": 6.105, "b": 13.837, "c": 25.278}, "sites": [["Cs", "16g", 0.125, 0.125, 0.3025], ["Mn", "8a", 0.125, 0.125, 0.125], ["Si", "8b", 0.125, 0.125, 0.625], ["Se", "32h", 0.0957, 0.2808, 0.8232]], "relaxed_in": "r²SCAN+rVV10", "starting_structure": "a calculated one from the Alexandria database"}, "values": {"neel_temperature_K": null, "mean_field_temperature_K": null, "curie_weiss_temperature_K": -46, "model_keeps_the_order": false, "magnon_bandwidth_meV": null, "mean_spins_with_what_they_induce_μB": {"Mn": 5.0}, "chief_couplings": [{"pair": "Mn–Mn", "distance_Å": 6.11, "neighbours": 2, "spins": "opposed", "J_meV": -4.32}, {"pair": "Mn–Mn", "distance_Å": 7.36, "neighbours": 4, "spins": "25% opposed", "J_meV": -0.04}, {"pair": "Mn–Mn", "distance_Å": 7.56, "neighbours": 4, "spins": "half opposed", "J_meV": -0.2}, {"pair": "Mn–Mn", "distance_Å": 8.54, "neighbours": 4, "spins": "75% opposed", "J_meV": -0.59}]}, "ground_state": {"method": "r²SCAN+rVV10", "program": "dft", "energy_above_hull_meV_per_atom": 14, "magnetic_order": "antiferromagnetic"}, "notes_on_the_results": {"notes": ["They are fitted to E = −Σ J e·e over pairs of unit vectors, so a positive J favours parallel spins. There are 4 couplings, out to 8.5 Å, which take in those of longer bonds. The fit misses the energies by 0.00 meV per spin, where those energies span 11 meV per spin.", "All of one atom's couplings add up to: Mn +9.73 meV. In such a sum each counts as positive where it favours this order. In the model, parallel spins lie 11 meV per spin above this order, with the structure held.", "Cooled in UppASD, the model ends in a spiral or canted state, 0.30 meV per spin below this order. That gain is 5.7% of the cooled state's energy. In that state the Mn–Mn pairs at 7.56 Å that are parallel in this order have a mean cosine of 0.00, and the Mn–Mn pairs at 8.54 Å that are parallel in this order have a mean cosine of −0.73.", "In a classical Monte Carlo (UppASD) the cooled state orders at 17 K, against 40 K in mean field. Since that state isn't the collinear order that was calculated, neither of its temperatures is given as a value."]}, "run_times": {"this_property": ["r²SCAN+rVV10 single point, 9 runs (32 atoms, spin-polarised): from 9 s (10 k-points) to 23 s (12 k-points) on 16 vCPUs, summing to 1.9 min.", "r²SCAN+rVV10 single point, 2 runs (16 atoms, 20 k-points, spin-polarised): 26 to 36 s each on 4 vCPUs (Intel Xeon).", "UppASD, classical Heisenberg Monte Carlo temperature scan with the model's ground state (4 spins and 28 couplings per cell, supercells of some thousands of spins): 24 s on 16 vCPUs (Intel Xeon).", "Together these used 41 vCPU-minutes."]}}